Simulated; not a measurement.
{"formula": "HoB2", "space_group": "P6/mmm", "property": "relaxed structure and ground state", "method": {"name": "PBE+D3", "program": "our DFT code", "in_general": "The crystal is relaxed with density functional theory in our DFT code, a plane-wave PAW code, using PBE+D3, with spin. That is PBE, a GGA functional, with the D3(BJ) correction for dispersion forces. DFT starts from a learned potential's guess (PET-MAD or PET-OMat) where that lies near the starting structure, and from the starting structure too where the guess goes far. A few collinear magnetic orders are tried wherever a moment survives, and the relaxation keeps the starting symmetry unless such an order lowers it. All this is at 0 K, for perfectly ordered crystals, without zero-point energy, spin–orbit coupling or a Hubbard U.", "caveats": ["Holding 4f in the core can leave false steps in formation energy against La and Lu, which keep it in the valence. We haven't measured them in PBE+D3. A frozen 4f shell overstates the lanthanides' contraction. In our r²SCAN tests against measured cells, insulators' volumes were typically 2% too large with Pr or Nd and 1 to 2% too small with Dy to Tm, against 0.5% too large with Y, La or Lu.", "Our PAW files hold the 4f electrons of Ho in the core, as those of a trivalent ion, so its 4f moments and levels are left out unless a method treats that shell by name."]}, "notes": ["Ho is calculated as trivalent, with its 4f electrons held in the core, so their moment and levels are left out. Its PAW file is pslibrary's, regenerated by Quantum ESPRESSO 7.5's atomic code with an added f projector that was set by agreement with VASP.", "Holding 4f in the core can leave false steps in formation energy against La and Lu, which keep it in the valence. We haven't measured them in PBE+D3. A frozen 4f shell overstates the lanthanides' contraction. In our r²SCAN tests against measured cells, insulators' volumes were typically 2% too large with Pr or Nd and 1 to 2% too small with Dy to Tm, against 0.5% too large with Y, La or Lu."], "values": {"volume_Å3_per_atom": 11.61, "density_g_per_cm3": 8.89, "formation_energy_eV_per_atom": -0.659, "band_gap_eV": 0.0, "magnetic_order_without_4f_moments": "none"}, "structure": {"cell": {"a": 3.252, "c": 3.804}, "sites": [["Ho", "1a", 0, 0, 0], ["B", "2d", "1/3", "2/3", 0.5]], "relaxed_in": "PBE+D3", "starting_structure": "a measured one from the Crystallography Open Database", "before_relaxation": {"space_group": "P6/mmm", "cell": {"a": 3.281, "c": 3.813}, "sites": [["Ho", "1a", 0, 0, 0], ["B", "2d", "1/3", "2/3", 0.5]]}}, "measured": ["Measured at an unlisted temperature: a = 3.281 Å and c = 3.813 Å (Institute of Physics, Conference Series 37, 255, 1978; COD 1510717). The relaxed volume is 2.0% smaller."], "notes_on_the_results": {"notes": ["Relaxed HoB₂: space group P6/mmm, 3 atoms in the primitive cell, 11.61 Å³ per atom, 8.89 g/cm³", "Neighbours: Ho has 12 B at 2.67 Å and 6 Ho at 3.25 Å. B has 3 B at 1.88 Å and 6 Ho at 2.67 Å.", "Formation energy: −0.659 eV per atom, from hcp Ho (space group P6_3/mmc) and α-rhombohedral B (space group R-3m).", "Magnetism: no moments. No lower state came from starting with parallel spins. Ho's 4f moment is left out, since its 4f electrons are held in the core.", "Band gap (PBE+D3): none, so it is a metal. The density of states at the Fermi level, averaged over about 0.1 eV, is 0.32 per eV per atom."]}, "run_times": {"this_calculation": ["Our DFT code, PBE+D3 single point, 4 runs (3 atoms): from 1 s (294 k-points, spin-polarised) to 2 s (1,089 k-points, spin-polarised, light settings) on 4 vCPUs (AMD EPYC), summing to 5 s.", "Our DFT code, PBE+D3 relaxation, 2 runs (3 atoms): 3 s (1,440 k-points, 6 steps) and 8 s (7,200 k-points, 5 steps) on 4 vCPUs (AMD EPYC).", "Our DFT code, PBE+D3 single point with band energies (3 atoms, 1,440 k-points, bands at 414 k-points): 1 s on 4 vCPUs (AMD EPYC).", "s-dftd3, D3 dispersion energies at several volumes (3 atoms): 1 s on 4 vCPUs (Intel Xeon).", "Together these used 72 vCPU-seconds."]}}